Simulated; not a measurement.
{"series": "cyclo[C(CHCH)CHCHCHCH]* → cyclo[C(CHCH)CCHCHCH]* + H*, on the clean faces of conductors", "what_changes": "the face", "about": "These values are gathered from the members' own records, and the series may have further members that aren't given here. A pair of members is compared in the methods that have both. The methods disagree on it if two put it in opposite orders, each by more than any stated margin, and it's otherwise too close to tell if one is within that margin. Signs are counted likewise. A percentage is null where the mean size is within the margin. Agreement between methods doesn't show that they're right.", "quantities": [{"quantity": "the reaction's energy, in eV", "methods_and_checks": ["Plane-wave PAW DFT. rev-vdW-DF2 made the structures and vibrations, from starts that learned potentials proposed, and r²SCAN+rVV10, optB88-vdW and RPBE are single points on those structures. optB88-vdW is close kin to rev-vdW-DF2, so their agreement shows little, and RPBE has no dispersion, so it binds large fragments too weakly. A star marks what is adsorbed. Each fragment is alone in its cell on a clean face, where a film that grows is crowded and rough. Energies are electronic, with no zero-point energy unless they say so. Against 9 binding energies of H, O and small molecules on Ru, Rh and Ir, derived from measurements, the mean absolute error was 0.33 eV (29% of the mean size) in rev-vdW-DF2, 0.49 (43%) in r²SCAN+rVV10, 0.33 (29%) in optB88-vdW and 0.29 (25%) in RPBE. In rev-vdW-DF2, all of them were too strong. RPBE's error is mostly that of NH₃ and two alkanes, which it binds too weakly or not at all. In rev-vdW-DF2, 7 differences between them of over 0.2 eV (0.61 on average) were 25% off, and 100% had the right sign. So rev-vdW-DF2 missed our pass mark (0.2 eV and 25%, with differences under 50% off and 85% right in sign). Trends between faces are barely tested. No measured case had a halogen, a precursor or a large ligand, or was on Mo or a compound."], "members": [{"member": "Ir(211)", "rev-vdW-DF2": -0.27, "r²SCAN+rVV10": -0.46, "optB88-vdW": -0.11, "RPBE": 0.15}, {"member": "Rh(211)", "rev-vdW-DF2": -0.11, "r²SCAN+rVV10": -0.25, "optB88-vdW": 0.03, "RPBE": 0.29}], "agreement": {"margin": 0.05, "all methods but RPBE": {"on_each_member's_sign": {"agree": 1, "disagree": 0, "too_close_to_tell": 1}, "on_each_pair's_order": {"agree": 1, "disagree": 0}}, "all methods": {"on_each_member's_sign": {"agree": 0, "disagree": 2}, "on_each_pair's_order": {"agree": 1, "disagree": 0}}, "r²SCAN+rVV10 against rev-vdW-DF2": {"on_each_member's_sign": {"agree": 2, "disagree": 0}, "on_each_pair's_order": {"agree": 1, "disagree": 0}, "mean_difference": -0.165, "mean_absolute_difference_as_percent_of_the_mean_size": 86.8, "mean_absolute_difference_in_changes_between_members_as_percent_of_their_mean_size": 31.2}, "optB88-vdW against rev-vdW-DF2": {"on_each_member's_sign": {"agree": 1, "disagree": 0, "too_close_to_tell": 1}, "on_each_pair's_order": {"agree": 1, "disagree": 0}, "mean_difference": 0.15, "mean_absolute_difference_as_percent_of_the_mean_size": 78.9, "mean_absolute_difference_in_changes_between_members_as_percent_of_their_mean_size": 12.5}, "RPBE against rev-vdW-DF2": {"on_each_member's_sign": {"agree": 0, "disagree": 2}, "on_each_pair's_order": {"agree": 1, "disagree": 0}, "mean_difference": 0.41, "mean_absolute_difference_as_percent_of_the_mean_size": 215.8, "mean_absolute_difference_in_changes_between_members_as_percent_of_their_mean_size": 12.5}}}, {"quantity": "the barrier, as the rise from the reactants to the highest of them, the top and the products, in eV", "methods_and_checks": ["Plane-wave PAW DFT. rev-vdW-DF2 made the structures and vibrations, from starts that learned potentials proposed, and r²SCAN+rVV10, optB88-vdW and RPBE are single points on those structures. optB88-vdW is close kin to rev-vdW-DF2, so their agreement shows little, and RPBE has no dispersion, so it binds large fragments too weakly. A star marks what is adsorbed. Each fragment is alone in its cell on a clean face, where a film that grows is crowded and rough. Energies are electronic, with no zero-point energy unless they say so. Against 15 barriers of small molecules on Ru, Rh, Ir and NiAl, derived from measurements (three are those of functionals that match molecular beams, one of them RPBE), the mean absolute error was 0.41 eV (46% of the mean size) in rev-vdW-DF2, 0.50 (55%) in r²SCAN+rVV10, 0.35 (39%) in optB88-vdW and 0.16 (18%) in RPBE. On average rev-vdW-DF2 put the 7 from the gas 0.56 eV (77%) too low, the 5 splittings on the surface 0.29 eV (31%) too low and the 3 recombinations 0.28 eV (22%) too high. In rev-vdW-DF2, 29 differences between them of over 0.2 eV (0.87 on average) were 58% off, and 86% had the right sign. So rev-vdW-DF2 missed our pass mark (0.2 eV and 25%, with differences under 50% off and 85% right in sign). RPBE met it. Trends between faces are barely tested. No measured case had a halogen, a precursor or a large ligand, or was on Mo or a silicide."], "members": [{"member": "Ir(211)", "rev-vdW-DF2": 0.8, "r²SCAN+rVV10": 0.73, "optB88-vdW": 0.95, "RPBE": 1.2}, {"member": "Rh(211)", "rev-vdW-DF2": 0.56, "r²SCAN+rVV10": 0.49, "optB88-vdW": 0.7, "RPBE": 0.95}], "agreement": {"margin": 0.05, "all methods but RPBE": {"on_each_member's_sign": {"agree": 2, "disagree": 0}, "on_each_pair's_order": {"agree": 1, "disagree": 0}}, "all methods": {"on_each_member's_sign": {"agree": 2, "disagree": 0}, "on_each_pair's_order": {"agree": 1, "disagree": 0}}, "r²SCAN+rVV10 against rev-vdW-DF2": {"on_each_member's_sign": {"agree": 2, "disagree": 0}, "on_each_pair's_order": {"agree": 1, "disagree": 0}, "mean_difference": -0.07, "mean_absolute_difference_as_percent_of_the_mean_size": 10.3, "mean_absolute_difference_in_changes_between_members_as_percent_of_their_mean_size": 0.0}, "optB88-vdW against rev-vdW-DF2": {"on_each_member's_sign": {"agree": 2, "disagree": 0}, "on_each_pair's_order": {"agree": 1, "disagree": 0}, "mean_difference": 0.145, "mean_absolute_difference_as_percent_of_the_mean_size": 21.3, "mean_absolute_difference_in_changes_between_members_as_percent_of_their_mean_size": 4.2}, "RPBE against rev-vdW-DF2": {"on_each_member's_sign": {"agree": 2, "disagree": 0}, "on_each_pair's_order": {"agree": 1, "disagree": 0}, "mean_difference": 0.395, "mean_absolute_difference_as_percent_of_the_mean_size": 58.1, "mean_absolute_difference_in_changes_between_members_as_percent_of_their_mean_size": 4.2}}}]}